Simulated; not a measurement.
{"formula": "AgScZrSe4", "space_group": "Imma", "property": "spin–orbit splittings at the band edges", "method": {"name": "r²SCAN with spin–orbit coupling", "program": "dft", "known_error": "In our tests on 11 semiconductors with no atom heavier than tellurium, r²SCAN's split-off energies were typically 5% under the measured ones (in Carrier and Wei, arXiv:cond-mat/0403409), while its gaps are usually too narrow, and its spin splittings have had only one test against measurement (Sakano et al., arXiv:1205.3005)."}, "notes": ["The bands, and so the gap, were made self-consistent with spin–orbit coupling, with no atom moved.", "The crystal has an inversion, which with time reversal keeps every level twofold, so no band's spins are split.", "The remaining notes are on the crystal's structure and ground state.", "r²SCAN+rVV10 puts Cu's and Ag's filled d levels too high, so such a compound's gap is typically 0.6 to 1.1 eV too narrow, and can close."], "values": {"r²SCAN_gap_without_the_coupling_eV": 0.48, "r²SCAN_gap_with_the_coupling_eV": 0.39, "valence_top_at": "Γ", "conduction_bottom_at": "Γ", "valence_split_off_energy_eV": 0.31, "valence_spin_splitting_meV": 0, "valence_spin_splitting_coefficient_α_eV_Å": 0, "conduction_spin_splitting_meV": 0, "conduction_spin_splitting_coefficient_α_eV_Å": 0}, "structure": {"cell": {"a": 7.889, "b": 7.914, "c": 11.181}, "sites": [["Ag", "4e", 0, 0.25, 0.6204], ["Sc", "4a", 0, 0, 0], ["Zr", "4c", 0.25, 0.25, 0.25], ["Se", "8h", 0, 0.0162, 0.2434], ["Se", "8i", 0.2318, 0.25, 0.0106]], "relaxed_in": "r²SCAN+rVV10", "starting_structure": "a calculated one from the Alexandria database"}, "ground_state": {"method": "r²SCAN+rVV10", "program": "dft", "energy_above_hull_meV_per_atom": 6, "magnetic_order": "none"}, "notes_on_the_results": {"notes": ["Without the coupling, the valence edge at Γ has three levels within 100 meV. With it, the second pair of levels there lies 55 meV lower than the first, and the third 344 meV lower. That fits one threefold level which the crystal field has split, with a split-off energy of 308 meV, though the levels' orbitals weren't examined.", "Without the coupling, the conduction edge at Γ has three levels within 237 meV. With it, the second pair of levels there lies 176 meV higher than the first, and the third 240 meV higher. The closest fit to one threefold level has a split-off energy of 37 meV. That doesn't count as a value, since unrelated levels can fit so small an energy by chance."]}, "run_times": {"this_property": ["r²SCAN single point, 2 runs (14 atoms): 5 s (3×3×3 k-mesh) and 12 s (5×5×5 k-mesh) on 4 vCPUs (AMD EPYC).", "r²SCAN single point with band energies (14 atoms, 4×4×4 k-mesh, bands at 92 k-points): 10 s on 16 vCPUs (AMD EPYC).", "r²SCAN single point with band energies (14 atoms, 4×4×4 k-mesh, bands at 4 k-points): 9 s on 4 vCPUs (AMD EPYC).", "r²SCAN+SOC single point with band energies (14 atoms, 48 k-points, with a search for the band edges over many further k-points): 31 s on 16 vCPUs (AMD EPYC).", "Together these used 13 vCPU-minutes."]}}